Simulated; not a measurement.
{"formula": "ZnIn2SnP4", "space_group": "I-42m", "property": "point defect", "of": {"defect": "In vacancy"}, "method": {"name": "r²SCAN supercell at one k-point, searched from several starting structures in PBEsol, corrected for its size, and set against HSE06's band edges", "program": "VASP 6.6.1, with our DFT code for the band edges and the permittivity, and pydefect 0.10.1 for the correction", "known_error": "This sort of defect wasn't checked systematically, but donors' levels deeper than 0.1 eV were 0.4 eV from measured ones on average, and anion vacancies' 0.6 eV; formation energies were 0.5 eV off for Schottky and Frenkel pairs, nearly all in halides, and a like calculation of neutral oxygen vacancies was 0.8 eV off."}, "notes": ["At a charge of −1 or above, the vacancy's holes can bond the anions around it in many ways. So further starting structures brought those anions together, or moved one towards the empty site. The most promising new structures, if any, were also relaxed in r²SCAN, and count where it finds them clearly lower. A still lower one isn't ruled out."], "caution": "Some of these results are doubtful; see the notes after them.", "values": {"host_band_gap_eV": 1.46, "stable_charges": null, "transition_levels": [{"charges": "+1/0", "above_valence_band_eV": 1.11, "below_conduction_band_eV": 0.35}, {"charges": "0/-1", "above_valence_band_eV": null, "below_conduction_band_eV": null}, {"charges": "-1/-3", "above_valence_band_eV": null, "below_conduction_band_eV": null}], "formation_energy_with_fermi_level_at_valence_band_top_eV": {"+3": 1.47, "+2": 1.49, "+1": 1.47, "0": 2.58, "-1": null, "-2": 4.95, "-3": 6.05}, "formation_energy_with_fermi_level_in_mid_gap_eV": null, "growth_for_these_energies": {"favours_the_defect": "most", "chemical_potentials_from_elements_at_0_K_eV": {"In": -0.73}, "in_equilibrium_with": ["the phases into which the crystal would decompose, in its place", "solid InP from the Materials Project", "solid ZnSnP₂ from the Materials Project", "solid ZnSnP₁₄ from the Materials Project"]}, "opposite_growth": {"chemical_potentials_from_elements_at_0_K_eV": {"In": -0.28}, "in_equilibrium_with": ["the phases into which the crystal would decompose, in its place", "elemental Sn", "solid InP from the Materials Project", "solid ZnSnP₂ from the Materials Project", "solid Zn₃P₂ from the Materials Project"], "adds_to_formation_energy_eV": 0.45}, "unpaired_electrons": {"+1": 0, "0": 1, "-1": 0, "-3": 0}, "capture_of_a_carrier": {"charge_before": -3, "captures": "hole", "zero_phonon_line_eV": 1.1, "relaxation_energy_eV": 0.13, "mean_phonon_energy_meV": 20, "huang_rhys_factor": 6.6, "classical_barrier_to_nonradiative_capture_eV": 1.76, "emission_peak_if_radiative_eV": 0.97, "emission_width_at_300_K_eV": 0.2}}, "structure": {"cell": {"a": 5.775, "c": 11.587}, "sites": [["Zn", "2a", 0, 0, 0], ["In", "4d", 0, 0.5, 0.25], ["Sn", "2b", 0, 0, 0.5], ["P", "8i", 0.2401, 0.2401, 0.1189]], "relaxed_in": "r²SCAN", "starting_structure": "a calculated one, made by putting other elements into a structure from the Materials Project or the Crystallography Open Database and relaxing it with the learned potential PET-OMat"}, "ground_state": {"method": "r²SCAN", "program": "our DFT code", "energy_above_hull_meV_per_atom": 8, "magnetic_order": "none"}, "notes_on_the_results": {"notes": ["Charges from +3 to −3 were calculated, in a supercell of 48 atoms whose images lie 10.8 Å apart. There, at one mean-value k-point, away from Γ, VASP relaxed 42 defect structures with PBEsol, and then, with r²SCAN, the best at each charge that the defect held. A relaxation stops, often at its first step in the second functional, once it is predicted to gain under 4 meV more in the first or 8 meV in the second, and that gain is counted. One that runs out of steps may have up to 50 meV left. The size correction (after Kumagai and Oba) uses a static permittivity of 12.8.", "Aligned by the mean electrostatic potential, HSE06's valence-band top lies 0.26 eV below r²SCAN's, and its conduction-band bottom 0.12 eV above r²SCAN's, whose gap is 1.08 eV with the supercell's settings. These values leave out spin–orbit coupling, which narrows the ground state's gap by 0.03 eV. Unless it is said below, a deep level stays put while those edges move, so its depth changes by that edge's shift.", "At a charge of −3, its 4 nearest P (at first 2.55 Å away) move about 0.3 Å inwards. At a charge of 0, with one unpaired electron and 47% of the atoms' spin on one In and one Sn, one P atom nearby moves 2.6 Å, into the empty site, and then has 3 P at 2.25 to 2.31 Å. At a charge of +1, one P atom nearby moves 2.6 Å, into the empty site, and then has 3 P at 2.24 to 2.30 Å.", "At a charge of +3 it or the atoms near it can rearrange, but the best such structure that was found misses being stable by 0.01 eV where it comes nearest: one P atom nearby moves 2.6 Å, into the empty site, and then has 3 P at 2.24 to 2.27 Å.", "These energies put the crystal 8 meV per atom above its competing phases of other formulas, which is within the functional's error, so it is taken as level with them, which narrows the chemical potentials' range or fixes them.", "At a charge of −3 the defect can capture a hole from the valence-band top, which frees 1.10 eV. The atoms then move, by 2.4 amu^½ Å in mass-weighted distance, and give 0.13 eV to phonons, so the emission peaks at 0.97 eV. By the forces that set off that motion, the phonons' mean energy is 20 meV, and so the Huang–Rhys factor is 6.6. That makes the band 0.12 eV wide at half its height in the cold, and 0.20 eV at 300 K. The two states' parabolas cross 1.8 eV up, which is the classical barrier to capture without light. Any error in HSE06's gap passes into these energies. This capture is at the level (−2/−3), 1.10 eV above the valence-band top and 0.36 eV below the conduction-band bottom. That isn't among the levels above, since the state at a charge of −2 misses being stable by 0.06 eV where it comes nearest. In that state, with one unpaired electron and 63% of the atoms' spin on two P, its 4 nearest P (at first 2.55 Å away) move about 0.25 Å inwards. Stiff modes rule the phonons' mean energy, so the Huang–Rhys factor is a lower bound. In our tests in GaN, this method's emission peaks were 0.15 to 0.9 eV too low.", "The closed shell at a charge of −1 came out unstable beside a stable open one, from whose structure it wasn't started. So a lower form or spin of it may have been missed, and its energy and levels aren't settled. That charge may be the lowest in mid-gap, so the energy there isn't settled. With the Fermi level at the valence-band top, Sn on In's site and a distant vacancy of Sn together cost 0.7 eV less, so there this vacancy may turn into such a pair. With the Fermi level at the conduction-band bottom, Zn on In's site and a distant vacancy of Zn together cost 1.2 eV less, so there this vacancy may turn into such a pair.", "These numbers aren't settled, and are only for information. The charges that came out stable are +1, 0 and −3. With the Fermi level at the valence-band top, the formation energy came out at 3.84 eV at a charge of −1. Counted from the valence-band top, the runs put the level (0/−3) at 1.16 eV. In mid-gap the formation energy came out at 2.19 eV.", "The size correction reaches 2.0 eV, so the energy at a charge of −3 is less sure. Its structure at a charge of −1 isn't described here, and may differ by bonds that are broken or made. At a charge of 0 and +1 it has in effect become P on In's site beside a vacancy of P. No barrier to that change was calculated, so a plain vacancy may persist, with other levels. Only the nearest neighbours are listed, so longer bonds may be left out.", "The remaining notes are on the crystal's structure and ground state.", "At its size, the gap in r²SCAN is typically 20 to 40% too narrow, by our tests, and can be under half the real one."]}, "run_times": {"this_property": ["Our DFT code, r²SCAN single point (8 atoms, 75 k-points): 7 s on 4 vCPUs (AMD EPYC).", "Our DFT code, HSE06 single point with band energies (8 atoms, 75 k-points, bands at 3 k-points): 55 s on 16 vCPUs (AMD EPYC).", "Our DFT code, r²SCAN single point with band energies (8 atoms, 5×5×5 k-mesh, bands at 4 k-points): 8 s on 4 vCPUs (AMD EPYC).", "Our DFT code, r²SCAN DFPT Γ-point phonons, permittivity and Born charges with their ground state (8 atoms, 147 k-points, 8×8×8 k-mesh for the density and further k-points of its own for the field's response): 92 s on 16 vCPUs (AMD EPYC).", "pydefect, finite-size charge corrections, 53 runs: 2 to 4 s each on 4 vCPUs (AMD EPYC), summing to 2.0 min.", "Its runs, timed or not, include those on the perfect crystal, and any on an element, but not those behind its hull of competing phases."]}}